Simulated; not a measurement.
{"series": "Rh(cyclo[CH2CHCHCHCHCH])(EtCp)* → Rh(EtCp)* + cyclo[CH2CHCHCHCHCH]* (EtCp is ethylcyclopentadienyl, C7H9), on the clean faces of conductors", "what_changes": "the face", "about": "These values are gathered from the members' own records, and the series may have further members that aren't given here. A pair of members is compared in the methods that have both. The methods disagree on it if two put it in opposite orders, each by more than any stated margin, and it's otherwise too close to tell if one is within that margin. Signs are counted likewise. A percentage is null where the mean size is within the margin. Agreement between methods doesn't show that they're right.", "quantities": [{"quantity": "the reaction's energy, in eV", "methods_and_checks": ["Plane-wave PAW DFT. rev-vdW-DF2 made the structures and vibrations, from starts that learned potentials proposed, and r²SCAN+rVV10, optB88-vdW and RPBE are single points on those structures. optB88-vdW is close kin to rev-vdW-DF2, so their agreement shows little, and RPBE has no dispersion, so it binds large fragments too weakly. A star marks what is adsorbed. Each fragment is alone in its cell on a clean face, where a film that grows is crowded and rough. Energies are electronic, with no zero-point energy unless they say so. Against 9 binding energies of H, O and small molecules on Ru, Rh and Ir, derived from measurements, the mean absolute error was 0.33 eV (29% of the mean size) in rev-vdW-DF2, 0.49 (43%) in r²SCAN+rVV10, 0.33 (29%) in optB88-vdW and 0.29 (25%) in RPBE. In rev-vdW-DF2, all of them were too strong. RPBE's error is mostly that of NH₃ and two alkanes, which it binds too weakly or not at all. In rev-vdW-DF2, 7 differences between them of over 0.2 eV (0.61 on average) were 25% off, and 100% had the right sign. So rev-vdW-DF2 missed our pass mark (0.2 eV and 25%, with differences under 50% off and 85% right in sign). Trends between faces are barely tested. No measured case had a halogen, a precursor or a large ligand, or was on Mo or a compound. In all 26 whole reactions that were checked against tabulated enthalpies (of metal halides, carbonyls and RuO₄), all four methods put the way from the gaseous precursor to the film too far uphill, by a mean 1.6 to 1.9 eV a molecule (47% to 57% of the mean size). Their spread doesn't show this error, and how it's shared among the steps is unknown."], "members": [{"member": "Rh(100)", "note": "Rh(cyclo[CH2CHCHCHCHCH])(EtCp)* has a ring that lies on the slab, and holds its Rh by only one carbon, so it's well on the way to splitting.", "rev-vdW-DF2": 0.16, "r²SCAN+rVV10": 0.3, "optB88-vdW": 0.0, "RPBE": -0.71}, {"member": "Rh(111)", "note": "Rh(cyclo[CH2CHCHCHCHCH])(EtCp)* has a ring that lies on the slab, and holds its Rh by only one carbon, so it's well on the way to splitting.", "rev-vdW-DF2": -0.46, "r²SCAN+rVV10": -0.43, "optB88-vdW": -0.54, "RPBE": -1.2}, {"member": "Rh(211)", "note": "Rh(cyclo[CH2CHCHCHCHCH])(EtCp)* is 0.75 eV higher in rev-vdW-DF2 in the lowest pose found with no bond past the usual limit. Rh(cyclo[CH2CHCHCHCHCH])(EtCp)* has a ring that lies on the slab, and holds its Rh by only one carbon, so it's well on the way to splitting. Rh(EtCp)* has a ring that lies on the slab, and holds its Rh by only one carbon, so it's well on the way to splitting.", "rev-vdW-DF2": -0.42, "r²SCAN+rVV10": -0.4, "optB88-vdW": -0.45, "RPBE": -0.54}], "agreement": {"margin": 0.05, "all methods but RPBE": {"on_each_member's_sign": {"agree": 2, "disagree": 0, "too_close_to_tell": 1}, "on_each_pair's_order": {"agree": 2, "disagree": 0, "too_close_to_tell": 1}}, "all methods": {"on_each_member's_sign": {"agree": 2, "disagree": 1}, "on_each_pair's_order": {"agree": 1, "disagree": 1, "too_close_to_tell": 1}}, "r²SCAN+rVV10 against rev-vdW-DF2": {"on_each_member's_sign": {"agree": 3, "disagree": 0}, "on_each_pair's_order": {"agree": 2, "disagree": 0, "too_close_to_tell": 1}, "mean_difference": 0.0633, "mean_absolute_difference_as_percent_of_the_mean_size": 18.3, "mean_absolute_difference_in_changes_between_members_as_percent_of_their_mean_size": 19.4}, "optB88-vdW against rev-vdW-DF2": {"on_each_member's_sign": {"agree": 2, "disagree": 0, "too_close_to_tell": 1}, "on_each_pair's_order": {"agree": 2, "disagree": 0, "too_close_to_tell": 1}, "mean_difference": -0.09, "mean_absolute_difference_as_percent_of_the_mean_size": 26.0, "mean_absolute_difference_in_changes_between_members_as_percent_of_their_mean_size": 21.0}, "RPBE against rev-vdW-DF2": {"on_each_member's_sign": {"agree": 2, "disagree": 1}, "on_each_pair's_order": {"agree": 1, "disagree": 1, "too_close_to_tell": 1}, "mean_difference": -0.577, "mean_absolute_difference_as_percent_of_the_mean_size": 166.3, "mean_absolute_difference_in_changes_between_members_as_percent_of_their_mean_size": 121.0}}}, {"quantity": "the barrier, as the rise from the reactants to the highest of them, the top and the products, in eV", "methods_and_checks": ["Plane-wave PAW DFT. rev-vdW-DF2 made the structures and vibrations, from starts that learned potentials proposed, and r²SCAN+rVV10, optB88-vdW and RPBE are single points on those structures. optB88-vdW is close kin to rev-vdW-DF2, so their agreement shows little, and RPBE has no dispersion, so it binds large fragments too weakly. A star marks what is adsorbed. Each fragment is alone in its cell on a clean face, where a film that grows is crowded and rough. Energies are electronic, with no zero-point energy unless they say so. Against 15 barriers of small molecules on Ru, Rh, Ir and NiAl, derived from measurements (three are those of functionals that match molecular beams, one of them RPBE), the mean absolute error was 0.41 eV (46% of the mean size) in rev-vdW-DF2, 0.50 (55%) in r²SCAN+rVV10, 0.35 (39%) in optB88-vdW and 0.16 (18%) in RPBE. On average rev-vdW-DF2 put the 7 from the gas 0.56 eV (77%) too low, the 5 splittings on the surface 0.29 eV (31%) too low and the 3 recombinations 0.28 eV (22%) too high. In rev-vdW-DF2, 29 differences between them of over 0.2 eV (0.87 on average) were 58% off, and 86% had the right sign. So rev-vdW-DF2 missed our pass mark (0.2 eV and 25%, with differences under 50% off and 85% right in sign). RPBE met it. Trends between faces are barely tested. No measured case had a halogen, a precursor or a large ligand, or was on Mo or a silicide. In all 26 whole reactions that were checked against tabulated enthalpies (of metal halides, carbonyls and RuO₄), all four methods put the way from the gaseous precursor to the film too far uphill, by a mean 1.6 to 1.9 eV a molecule (47% to 57% of the mean size). Their spread doesn't show this error, and how it's shared among the steps is unknown."], "members": [{"member": "Rh(100)", "note": "Rh(cyclo[CH2CHCHCHCHCH])(EtCp)* has a ring that lies on the slab, and holds its Rh by only one carbon, so it's well on the way to splitting. ", "r²SCAN+rVV10": 0.89, "optB88-vdW": 0.76, "RPBE": 0.77}, {"member": "Rh(111)", "note": "The Rh–C distance is already 2.68 Å in the minimum before this saddle, which is past what counts as a bond. Rh(cyclo[CH2CHCHCHCHCH])(EtCp)* has a ring that lies on the slab, and holds its Rh by only one carbon, so it's well on the way to splitting.", "r²SCAN+rVV10": 0.67, "optB88-vdW": 0.58, "RPBE": 0.49}, {"member": "Rh(211)", "note": "The Rh–C distance is already 2.62 Å in the minimum before this saddle, as such a bond is stretched in the reactant too. Rh(cyclo[CH2CHCHCHCHCH])(EtCp)* is 0.75 eV higher in rev-vdW-DF2 in the lowest pose found with no bond past the usual limit. Rh(cyclo[CH2CHCHCHCHCH])(EtCp)* has a ring that lies on the slab, and holds its Rh by only one carbon, so it's well on the way to splitting. Rh(EtCp)* has a ring that lies on the slab, and holds its Rh by only one carbon, so it's well on the way to splitting.", "rev-vdW-DF2": 0.29, "r²SCAN+rVV10": 0.34, "optB88-vdW": 0.25, "RPBE": 0.2}]}]}